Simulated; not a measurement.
{"formula": "BaCa2LaIr", "space_group": "P4/mmm", "property": "Bader charges", "method": {"name": "r²SCAN, with Bader's analysis of the density", "program": "our DFT code", "known_error": "In our tests on over 100 crystals, our DFT code's and VASP's mean charges of an element differed by 0.01 e in the median, and by about 0.3 e at most, in perchlorates, where our DFT code's match a calculation with all the electrons."}, "notes": ["A Bader charge is not an oxidation state: in a salt it's usually smaller, and in an alloy it also counts how the atoms share the space.", "Our own script averages the atoms' charges, and gives any maximum of the density on a bond between two like atoms of a non-metal or metalloid to those atoms.", "Electrons between the atoms, as in an electride, count as an atom's unless the density has a maximum there.", "The values leave out spin–orbit coupling."], "structure": {"cell": {"a": 5.836, "c": 5.528}, "sites": [["Ba", "1a", 0, 0, 0], ["Ca", "2e", 0, 0.5, 0.5], ["La", "1c", 0.5, 0.5, 0], ["Ir", "1d", 0.5, 0.5, 0.5]], "relaxed_in": "r²SCAN", "starting_structure": "a calculated one from the Alexandria database"}, "values": {"mean_charges_e": {"Ba": 0.64, "Ca": 1.13, "La": 0.33, "Ir": -3.13}, "mean_basin_volumes_Å3": {"Ba": 42.9, "Ca": 20.4, "La": 44.5, "Ir": 58.1}, "electrons_outside_the_atoms_per_formula_unit": 0.1}, "ground_state": {"method": "r²SCAN", "program": "our DFT code", "energy_above_hull_meV_per_atom": 34, "magnetic_order": "none"}, "notes_on_the_results": {"notes": ["The density has maxima away from the nuclei, whose 0.10 electrons per formula unit belong to no atom."]}, "run_times": {"this_property": ["Our DFT code, r²SCAN single point with Bader charges (5 atoms, 432 k-points): 13 s on 4 vCPUs (AMD EPYC)."]}}